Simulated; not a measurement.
{"formula": "Bi2ZnTiO6", "space_group": "I4mm", "property": "relaxed structure and formation energy", "method": {"name": "r²SCAN", "program": "dft", "known_error": "On oxides and halides in our tests, it missed measured formation enthalpies by 0.07 eV per atom and volumes by 1% on average. Its competing phases and elements may have used any of our builds. Put on one zero, their energies agreed within 0.13 meV per atom in nine of ten, but about one magnetic run in fifty ended in another state."}, "notes": ["A learned potential took the relaxation's first steps, and DFT finished it. No distortion of lower symmetry was looked for, except any that an order of spins or orbitals brings, so the crystal may be unstable against one.", "The values with spin–orbit coupling rest on a further run, with no atom moved. All the others leave it out. In our tests on four compounds of Pb, formation energies lay 0.12 eV per atom below measured enthalpies on average without the coupling, and 0.03 below with it.", "The hull is built from a list of measured and predicted phases of these elements, in the same method. Most of those were relaxed by a learned potential and then loosely by DFT, which in a few left the potential's cell as it was.", "In our tests the cohesive energies of 22 transition metals missed by 0.4 eV per atom on average, and a compound carries its elements' errors in proportion.", "Without spin–orbit coupling, which lowers free atoms of Tl, Pb, Bi and Po, the cohesive energy is too high.", "A label such as O1 counts that element's sites, in the structure's order.", "The relaxed crystal is itself among the listed phases, one from the Materials Project.", "The gap in r²SCAN is typically 20 to 30% too narrow, by our tests.", "With spin–orbit coupling a gap in r²SCAN is usually too narrow, so it needn't be nearer the real one than the gap without."], "values": {"formation_energy_eV_per_atom": -1.943, "energy_above_hull_meV_per_atom": 50, "cohesive_energy_eV_per_atom": 4.72, "band_gap_eV": 1.99, "gap_is_direct": false, "least_direct_gap_eV": 2.96, "density_g_per_cm3": 7.82, "volume_Å3_per_atom": 13.31, "magnetic_order": "none", "formation_energy_with_spin_orbit_eV_per_atom": -1.848, "band_gap_with_spin_orbit_eV": 1.71, "least_direct_gap_with_spin_orbit_eV": 2.7, "dimensions_of_bonding": 3, "is_polar": true, "nearest_neighbours_Å": {"Ti–O": 1.77, "Zn–O": 1.88, "Bi–O": 2.3}, "neighbours": {"Bi": "8 O (4 at 2.30, 2 at 2.73 and 2 at 2.86 Å)", "Zn": "5 O (1 at 1.88 and 4 at 2.06 Å) [ZnO₅ square pyramid]", "Ti": "5 O (1 at 1.77 and 4 at 1.95 Å) [TiO₅ square pyramid; 1 more O at 2.57 Å]", "O1": "1 Zn at 1.88 Å and 4 Bi at 2.73 Å", "O2": "1 Ti at 1.77 Å and 4 Bi at 2.86 Å", "O3": "1 Ti at 1.95 Å, 1 Zn at 2.06 Å and 2 Bi at 2.30 Å"}, "shortest_distances_of_other_pairs_Å": {"Bi–Ti": 3.25, "Bi–Zn": 3.44, "Bi–Bi": 3.74, "Zn–Ti": 3.75}, "lowest_mixture_of_other_formulas": [{"formula": "Bi4Ti3O12", "space_group": "Aea2", "share_of_atoms": 0.594, "formation_energy_eV_per_atom": -2.29, "structure_is_from": "the Materials Project"}, {"formula": "Bi12TiO20", "space_group": "I23", "share_of_atoms": 0.206, "formation_energy_eV_per_atom": -1.485, "structure_is_from": "the Materials Project"}, {"formula": "ZnO", "space_group": "P6_3mc", "share_of_atoms": 0.2, "formation_energy_eV_per_atom": -1.636, "structure_is_from": "the Materials Project"}], "energy_above_that_mixture_meV_per_atom": 50}, "structure": {"cell": {"a": 5.288, "c": 9.523}, "sites": [["Bi", "4b", 0, 0.5, 0], ["Zn", "2a", 0, 0, 0.2315], ["Ti", "2a", 0, 0, 0.6988], ["O", "2a", 0, 0, 0.4289], ["O", "2a", 0, 0, 0.8843], ["O", "8c", 0.2497, 0.2497, 0.6404]], "relaxed_in": "r²SCAN", "before_relaxation": {"source": "a calculated one from the Open Quantum Materials Database", "space_group": "I4mm", "cell": {"a": 5.281, "c": 9.626}, "sites": [["Bi", "4b", 0, 0.5, 0], ["Zn", "2a", 0, 0, 0.234], ["Ti", "2a", 0, 0, 0.7024], ["O", "2a", 0, 0, 0.431], ["O", "2a", 0, 0, 0.8903], ["O", "8c", 0.2499, 0.2499, 0.6424]]}}, "notes_on_the_results": {"notes": ["Through its 8 O, Bi shares faces with 4 Bi, edges with 2 Zn and 2 Ti, and corners with 4 Bi, 2 Zn and 2 Ti. Through its 5 O, Zn shares edges with 4 Bi, and corners with 4 Bi and 4 Ti. Through its 5 O, Ti shares edges with 4 Bi, and corners with 4 Bi and 4 Zn.", "The formation energy is relative to rhombohedral Bi, hcp Zn, ω-Ti (lower in r²SCAN than its usual form) and O₂ molecules.", "Another structure of this formula, one from the Materials Project in space group Cm, lies 15 meV per atom below the crystal. That structure has a formation energy of −1.958 eV per atom and 13.9 Å³ per atom, and is listed with 10 atoms in its primitive cell. On its own mesh of k-points, that structure's gap is 1.7 eV in r²SCAN.", "No moments survive from a start with parallel spins.", "The band gap is indirect, from the zone-boundary point k = (0.5, 0.5, 0) to the zone-boundary point k = (0, 0, 1). The least direct gap lies at the zone-boundary point k = (0, 0, 1). Here k is in the reciprocal axes of the conventional cell."]}, "run_times": {"relaxation_and_ground_state": ["The learned potential PET-MAD, first guess at the structure, which DFT may not use (10 atoms): 15 s on 4 vCPUs (AMD EPYC).", "r²SCAN single point, 3 runs (10 atoms): from 7 s (75 k-points) to 14 s (288 k-points) on 4 vCPUs (AMD EPYC), summing to 33 s.", "r²SCAN relaxation (10 atoms, 75 k-points, 6 steps): 14 s on 4 vCPUs (AMD EPYC).", "r²SCAN single point with band energies, 2 runs (10 atoms, 75 k-points): 8 s (bands at 7 k-points) and 13 s (bands at 61 k-points) on 4 vCPUs (AMD EPYC).", "r²SCAN+SOC single point with band energies (10 atoms, 75 k-points, bands at 9 k-points): 16 s on 4 vCPUs (AMD EPYC).", "r²SCAN+SOC single point with band energies (10 atoms, 75 k-points, with a search for the band edges over many further k-points): 15 s on 16 vCPUs (AMD EPYC).", "Together these used 11 vCPU-minutes."]}}